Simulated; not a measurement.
{"film": "amorphous In–Ga–Zn oxide (In:Ga:Zn = 2:1:1)", "defect": "one added H", "series": "Added H atoms in amorphous In–Ga–Zn oxide (In:Ga:Zn = 2:1:1), from site to site", "method": "Plane-wave PAW DFT in our DFT code, at the one k-point (¼, ¼, ¼) and at the film's own fixed lattice. r²SCAN found the structures, with the middle of a smooth cutoff at 330 eV in the searches and then at 540 eV. HSE06, DD-PBE0 and HISS are single points at those structures, at 510 eV. DD-PBE0 has 1/ε∞ = 0.267 of exact exchange, by the film's calculated ε∞, and HISS is a double range-separated hybrid. An even number of electrons was relaxed without spin, and then tested for a lower magnetic state in r²SCAN, but in the hybrids only at saddles with a narrow gap. \"HSE06, relaxed\" is no single point, but has each structure converged again in HSE06. At each charge DFT relaxed starting structures about the site, and for a full shell that stayed there a learned potential proposed more. The lowest form at the site was taken, which needn't be the lowest in the cell. Where hops were searched, it then settled, step by step, into any lower minimum that it reaches with its electrons kept, either over less than 0.2 eV or, if that minimum is no hop away, by a way no higher than its lowest hop. Values are for the settled form unless they say otherwise. H was searched throughout one sphere, of radius 3.5 Å about an O, so its forms lie at different places. At +1 it's a hydroxyl. At −1 it was searched as H⁻ on metal, and separately as a hydroxyl beside two electrons that metals trap within 4.2 Å of the H, and a level takes the lower of those in each method unless it says otherwise. That second search mostly began by drawing two metals together as the O between them made way. It had no learned potential, hops or settling, so how fast its form arises is unknown, and charge 0 wasn't started from it. A formation energy has the Fermi level at the conduction edge, counts O from ½O₂ and H from ½H₂ at rest, and has Kumagai and Oba's correction for a charge's images. A level (q/q′) is the Fermi level at which those charges tie. Levels are counted from the same method's conduction edge in the perfect cell, with its atoms at rest, so a negative one is in the gap and a positive one in the band. That edge is at Γ, from a 2×2×2 mesh. Electrons that spread over more than a quarter of the atoms are the band's, and give no value. Atoms' shares and charges, lengths and harmonic wavenumbers are r²SCAN's. A free energy adds the ideal gas and three modes for each atom that comes or goes, and no other change in the film's vibrations or edges. To see whether the glass itself had relaxed, each full shell's form was undone, with any missing O put back in the best of up to 25 holes. A form one hop away wasn't, and may include such a gain. It's the end of one of the lowest few hops, and others may end lower. In, Ga and Zn count as bonded to O within 2.65, 2.35 and 2.5 Å, and to H within 2.45, 2.2 and 2.25. A bond to O is broken or made if it passes that by 0.15 Å on both sides. Coordinates are in Å from the O, the vacant site, the H or the middle of two H.", "film's_making": "The film is modelled by 8 cubic, periodic and stoichiometric cells of 171 atoms, with no surface and no hydrogen of their own. A learned potential cooled each from a melt, at 10 K/ps from 1,900 to 700 K, at no pressure. r²SCAN relaxed the cells to zero pressure, though a cube keeps a shear stress of about 1 GPa, and aged them: it put a vacancy (neutral, and +2) or a proton at each O, or a hydride beside each metal atom, relaxed, undid that and relaxed again, and kept any form that was over 0.04 eV lower with no O–O or metal–metal bond. A wider search can still find lower ones. A sputtered or ALD film isn't made so, and its structure may differ.", "known_errors": "At 34 sites r²SCAN's search was repeated with twice the effort and another seed. Of their 60 forms, 49 kept their energy within 0.05 eV. Seven came out lower, by up to 0.4 eV (about 30% of r²SCAN's gap), and four higher, by up to 0.75. Forms in five compositions were relaxed again in cells eight times as large, in r²SCAN at the lower cutoff and with no new search. Some bare vacancies then gave their electrons to the band, and fell by 0.4 to 1.5 eV (30% of r²SCAN's gap or more), so the small cell can hold forms that a film wouldn't. They were all three neutral ones whose filled level lay within 0.3 eV of the conduction edge, three of 13 from there to 0.7, and seven of nine at +1 within 0.6, but none of 13 deeper forms. With electrons kept at the defect, 39 levels moved by 0.05 eV (root mean square; 4% of that gap), and 81 formation energies by 0.06, but 20 others, in which more than five atoms move over 0.5 Å, by 0.18 (15%). At the same structures, 16 r²SCAN levels differed in VASP by 0.04 eV, and 40 formation energies by 0.07 (root mean squares; 3 and 5% of the gap). From each method's conduction edge, 29 levels lay on average 0.57 eV higher in r²SCAN than in the RPA with G₀W₀'s edge, and 0.40 higher in HSE06 (19 and 14% of G₀W₀'s gap). DD-PBE0's and HISS's differed from the RPA's by 2 and 5% of it (root mean squares), though their gaps are 17% wider. Those tests were made before the hydroxyl was searched at −1. With about twice the starts its energy stayed within 0.05 eV at 17 of 24 sites, fell at six, by up to 0.3 eV (about 25% of r²SCAN's gap), and rose at one, by 0.4. A site then also starts from the whole cell's other minima, which lowered about one in eight, by a median of 0.3 eV and up to 1.2. Others may be missed by as much. In cells eight times as large, 20 forms with two electrons trapped beside one H were relaxed again too. Five of the nine whose filled level lay over r²SCAN's conduction edge or within 0.3 eV of it gave them to the band, but none of 11 deeper ones. With their electrons kept, their levels moved by 0.05 eV (root mean square; 3% of r²SCAN's gap). With the hydroxyl, 13 r²SCAN levels differed in VASP by 0.02 eV (2% of the gap), and 11 lay on average 0.57 eV over the RPA's, HSE06's 0.36 over, DD-PBE0's 0.04 under and HISS's 0.06 over (19, 12, 1 and 2% of G₀W₀'s gap). The correction for images puts its whole charge at the H, which by a model of two point charges lowers its level by about 0.02 eV.", "lab_check": "We found no measured thermodynamic level or formation energy of this defect in an amorphous film, so those and their trends with composition are unchecked. r²SCAN and HSE06 make H a shallow donor in crystalline ZnO, In₂O₃ and β-Ga₂O₃, as H or muonium is observed to be, while DD-PBE0 and HISS put its (+1/−1) level 0.3 eV under β-Ga₂O₃'s conduction edge. In dense amorphous InGaZnO₄ each method makes the lowest H⁺ stabler than the lowest H⁻ up to the conduction edge, in all eight cells, and in HSE06 no neutral atom was stable at any of 58 sites, as measured carriers and muons imply. A hydroxyl beside two trapped electrons, which was searched after that check, is stabler than the cell's lowest H⁺ at the edge in one of them in DD-PBE0 and HISS, and in none in r²SCAN or HSE06. With no bar set, H⁻'s filled level there (at the 50 or so sites where it stood out from the valence band) was on average 27% shallower in HSE06 than a measured state that grows with H but may be OH's, and 3 to 6% deeper in HISS and DD-PBE0. Five of hydrogen's harmonic wavenumbers in crystalline ZnO and In₂O₃ were 5.3% from measured ones in r²SCAN (root mean square, with the stretches' anharmonicity taken out), which just misses our bar of 5%. HSE06's gap of amorphous InGaZnO₄ is 21% under measured ones, and DD-PBE0's and HISS's are 8 to 9% over.", "cell": {"atoms": "In36 Ga18 Zn18 O99", "side_Å": 12.94, "film's_density_g/cm³": 6.1}, "site": "cell 8, site 152, an O that was chosen at random, apart from its cell's others", "cell's_gap_eV": {"r²SCAN": 1.18, "HSE06": 2.25, "DD-PBE0": 3.1, "HISS": 3.16, "HSE06, relaxed": 2.33}, "calculated_static_permittivity_in_the_correction": 13.8, "charges": [{"charge": "+1", "starting_structures": "55, of which 13 went to another place or bonding", "hydrogen_is": "a hydroxyl", "hydrogen": [{"nearest_O_Å": 0.982, "next_O_Å": 1.8, "between_those_O_Å": 2.75, "nearest_O's_metals": "In at 2.08 Å (6 O), In at 2.29 Å (6 O), In at 2.51 Å (7 O)", "Bader_charge_e": 0.6}], "from_the_chosen_site_Å": 2.62, "film's_change": {"furthest_move": "Zn by 1.21 Å", "move_over_0.5_Å": "1 Zn and 1 Ga", "bonds_broken": "1 Ga–O and 2 Zn–O", "bonds_made": "1 Ga–O and 1 Zn–O"}, "atoms_within_3.5_Å_xyz": "H 0.00 0.00 0.00; O 0.79 0.46 0.36; O -1.62 -0.78 -0.09; Zn -0.47 -2.40 -0.28; O 1.43 -2.06 0.16; In 0.03 1.87 1.69; Ga -2.23 0.33 -1.46; O 1.42 -0.24 -2.31; In 2.62 -0.40 -0.69; O -0.98 1.39 -2.26; In 1.62 -1.14 2.09; O -0.46 -1.75 2.63; Ga 0.80 1.39 -2.81; In -2.32 -0.89 2.13; O -1.43 2.94 0.43; O 0.90 0.56 3.17; O -1.88 1.21 2.54", "H's_wavenumbers_cm⁻¹": [3370, 1108, 808], "formation_energy_eV": {"r²SCAN": -1.59, "HSE06": -1.47, "DD-PBE0": -1.11, "HISS": -1.19, "HSE06, relaxed": -1.42}, "of_which_the_images'_correction_in_r²SCAN_eV": 0.09, "to_add_for_a_free_energy_eV": {"for its H, against 0.05 bar of H₂": {"100 °C": 0.45}}}, {"charge": "0", "searched_without": "any start from the hydroxyl beside trapped electrons, which with one electron may be a form too, and the lowest", "starting_structures": "2, of which 2 gave electrons to the conduction band", "no_form": "r²SCAN found none here, and the hybrids weren't tried."}, {"charge": "−1", "searched_as": "H⁻ on metal", "starting_structures": "45, of which 3 went to another place or bonding and 17 gave electrons to the conduction band", "hydrogen_is": "H on metal", "hydrogen": [{"nearest_O_Å": 2.446, "its_metals": "In at 1.83 Å (5 O), In at 1.91 Å (5 O)", "Bader_charge_e": -0.43}], "from_the_chosen_site_Å": 1.95, "film's_change": {"furthest_move": "O by 1.27 Å", "move_over_0.5_Å": "2 O", "bonds_broken": "2 In–O and 2 Zn–O", "bonds_made": "1 Ga–O and 1 Zn–O"}, "atoms_within_3.5_Å_xyz": "H 0.00 0.00 0.00; In 0.00 -1.31 1.28; In 0.01 1.85 0.46; O 2.11 1.21 -0.29; O -1.36 1.89 -1.06; Zn -1.79 0.33 -1.97; O -1.76 -0.47 2.01; O -1.14 -2.66 -0.06; O 1.76 -1.30 -1.92; O 1.70 -2.42 0.55; Zn 0.54 -2.74 -1.13; In 3.07 -0.73 -0.13; O 0.97 -0.35 2.99; Zn -2.96 0.68 0.97; O -1.18 -1.34 -2.69; O -1.84 2.28 1.64; O 0.60 0.99 -3.15; O -3.29 -0.40 -0.78; O 0.77 2.13 2.55; Zn 2.23 1.43 -2.25", "H's_wavenumbers_cm⁻¹": [1602, 905, 672], "highest_filled_Kohn–Sham_level_with_over_8%_on_H,_where_near_or_over_the_valence_edge_eV": {"r²SCAN": -1.0, "HSE06": -1.96, "DD-PBE0": -2.81, "HISS": -2.84, "HSE06, relaxed": -1.92}, "formation_energy_eV": {"r²SCAN": 1.54, "HSE06": 1.44, "DD-PBE0": 1.08, "HISS": 1.15, "HSE06, relaxed": 1.41}, "of_which_the_images'_correction_in_r²SCAN_eV": 0.08, "to_add_for_a_free_energy_eV": {"for its H, against 0.05 bar of H₂": {"100 °C": 0.31}}}, {"charge": "−1", "searched_as": "a hydroxyl beside two trapped electrons", "starting_structures": "102, of which 64 gave electrons to the conduction band, 7 trapped their charge elsewhere in the film and 2 went to another place or bonding. The structure given was relaxed from a minimum of another search in this cell", "hydrogen_is": "a hydroxyl", "hydrogen": [{"nearest_O_Å": 1.0, "next_O_Å": 1.65, "between_those_O_Å": 2.63, "nearest_O's_metals": "Ga at 2.09 Å (5 O), In at 2.23 Å (6 O), Zn at 2.26 Å (5 O)", "Bader_charge_e": 0.62}], "trapped_electrons": {"of_the_highest_filled_level": "Zn with 2 O has 21% (and gains 0.60 e), Ga with 4 O has 13% (and gains 0.46 e)", "closest_of_those_metals": "Zn–Ga at 2.45 Å, against 3.20 in the perfect film"}, "from_the_chosen_site_Å": 3.47, "film's_change": {"furthest_move": "O by 1.43 Å", "move_over_0.5_Å": "3 O, 1 Zn and 1 Ga", "bonds_broken": "1 Ga–O and 4 Zn–O", "bonds_made": "2 Ga–O and 3 Zn–O"}, "atoms_within_3.5_Å_xyz": "H 0.00 0.00 0.00; O -0.16 -0.26 0.95; O 0.11 0.85 -1.41; Ga -2.21 0.14 0.97; Zn -0.46 -2.49 0.70; O -2.33 -1.34 -0.12; In 1.32 0.82 2.21; Zn -0.54 2.55 -0.83; O -0.06 -2.50 -1.16; O -2.19 1.89 0.33; Zn 2.30 -1.90 0.14; Ga 1.77 1.32 -2.06; Zn -1.73 -1.82 -1.99; Zn 1.03 -1.77 -2.49; O 2.86 -0.52 1.50; O -0.13 2.25 2.62", "H's_wavenumbers_cm⁻¹": [3028, 1172, 1009], "trapped_electrons'_Kohn–Sham_level_eV": {"r²SCAN": 0.05, "HSE06": -0.41, "DD-PBE0": -1.16, "HISS": -0.83, "HSE06, relaxed": -0.6}, "formation_energy_eV": {"r²SCAN": 1.06, "HSE06": 0.92, "DD-PBE0": 0.59, "HISS": 0.79, "HSE06, relaxed": 0.87}, "of_which_the_images'_correction_in_r²SCAN_eV": 0.12, "to_add_for_a_free_energy_eV": {"for its H, against 0.05 bar of H₂": {"100 °C": 0.44}}, "relaxed_at_+1,_in_r²SCAN_at_the_lower_cutoff": {"over_the_form_given_at_+1_eV": 0.56, "film's_furthest_atom_from_its_first_place_Å": 0.94}}], "level_(+1/−1)_from_the_conduction_edge_eV": {"r²SCAN": 1.32, "HSE06": 1.19, "DD-PBE0": 0.85, "HISS": 0.99, "HSE06, relaxed": 1.15}, "that_level_with_each_form_at_−1_eV": {"searched as H⁻ on metal": {"r²SCAN": 1.56, "HSE06": 1.45, "DD-PBE0": 1.1, "HISS": 1.17, "HSE06, relaxed": 1.41}, "searched as a hydroxyl beside two trapped electrons": {"r²SCAN": 1.32, "HSE06": 1.19, "DD-PBE0": 0.85, "HISS": 0.99, "HSE06, relaxed": 1.15}}, "stable_charge_at_the_conduction_edge,_before_any_hop": {"r²SCAN": "+1", "HSE06": "+1", "DD-PBE0": "+1", "HISS": "+1", "HSE06, relaxed": "+1"}, "those_methods_agree_on_it": true, "notes": ["At charge +1, the film doesn't go back once the defect is undone, but in r²SCAN stays 0.21 eV over where it began.", "In the second form at −1, in r²SCAN, the highest filled level lies over the conduction edge or within 0.3 eV of it, so in a larger cell the band may take its electrons.", "In the second form at −1, the film doesn't go back once the defect is undone, but in r²SCAN stays 0.10 eV over where it began."], "note_on_the_runs": "A run of rough relaxations has up to four, with the time of all and the steps of the longest.", "run_times": ["rough r²SCAN relaxations of a search, in our DFT code, 33 runs (171 to 172 atoms): 51 to 618 s each on 8 vCPUs (AMD EPYC, Intel Xeon).", "relaxations with a learned potential, and not DFT, 2 runs (172 atoms): 6 to 7 s each on one shared H100.", "r²SCAN relaxation and single point, in our DFT code, 7 runs (171 to 172 atoms): 195 to 328 s each on 8 vCPUs (AMD EPYC).", "single points in HSE06, DD-PBE0, HISS, with the search for lower states, in our DFT code, 3 runs (171 to 172 atoms): 39 to 50 s each on one H200.", "HSE06 relaxation and single point, in our DFT code, 3 runs (171 to 172 atoms): 22 to 29 s each on one H200.", "r²SCAN force constants by finite differences, in our DFT code, 3 runs (172 atoms): 261 to 606 s each on 8 vCPUs (AMD EPYC, Intel Xeon).", "the molecule H₂ in each method, in our DFT code (2 atoms): 179 s on 8 vCPUs (AMD EPYC).", "rough r²SCAN relaxations of a search, in our DFT code, 28 runs (171 to 172 atoms): 197 to 3,120 s each on 4 vCPUs (AMD EPYC, Intel Xeon).", "single points in HSE06, DD-PBE0, HISS, with the search for lower states, in our DFT code (172 atoms): 52 s on one H100.", "HSE06 relaxation and single point, in our DFT code (172 atoms): 39 s on one H100.", "single points in r²SCAN, HSE06, DD-PBE0, HISS, with the search for lower states, in our DFT code (171 atoms): 142 s on one H100.", "single points in HSE06, with the search for lower states, in our DFT code (171 atoms): 44 s on one H200."]}